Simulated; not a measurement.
{"property": "core-level binding energies and their shifts (XPS)", "surface": "fluorinated monoclinic HfO₂(-111), with 18.3 F per nm²", "species": "Sn(NMe2)4 (tetrakis(dimethylamido)tin), adsorbed whole. 2 of its N are each bonded to 1 Hf of the surface. Within the slab 2 Hf–O and 5 Hf–F bonds opened and 1 Hf–O and 2 Hf–F bonds formed.", "structure_from": "r²SCAN+rVV10 in our DFT code relaxed it, after a search with a learned potential. It's the lowest structure found in which the adsorbate stays whole, and its reactions, which may lead lower, weren't searched for. In that functional it lies at -2.39 eV from the clean slab and the free adsorbate.", "series": ["Core levels after adsorption of the compounds M(NMe2)4 on fluorinated monoclinic HfO₂(-111), with 18.3 F per nm², changing the central atom M", "Core levels after adsorption of Sn(NMe2)4 on fluorinated crystalline oxides, changing the oxide", "Core levels after adsorption of Sn(NMe2)4 on monoclinic HfO₂(-111), changing how the surface is ended"], "slab": "The slab was cut from the bulk crystal, with 3 trilayers, of which the lowest is held. Some of the top layer's O were each exchanged for two F, at places that were sought with the learned potential PET-MAD and ranked in r²SCAN+rVV10. That layer is an oxyfluoride, with about a quarter of the F below the surface. Its back has the same ending, which is held too. Here its cell has 48 F, 36 Hf, 48 O, Sn, 8 C, 4 N and 24 H in all, on 1.31 nm², which makes 0.76 of the added species per nm². The clean face is metastable, as a rearranged form of a slab of 132 atoms lies about 2.0 eV lower in r²SCAN+rVV10.", "definition": "A binding energy is the energy that takes one electron out of that atom's core shell, with the other electrons relaxed and the nuclei held, as in the main line of an X-ray photoelectron spectrum (XPS). It counts from the clean face's vacuum level, with the substrate's own lines held where they are on the clean face, as spectra are aligned in practice. A measured spectrum counts from the sample's Fermi level, and so lies several eV lower, so it's the distances between the lines here, the substrate's included, that compare with one. A shift is this line less the other, so that a positive one is a higher binding energy. Its initial-state part is the change in the depth of the shell's Kohn–Sham level without a hole, and its final-state part is the rest, which is negative where the hole is better screened. Satellites, multiplets and vibrations are left out.", "method": "Plane-wave PAW DFT in VASP 6.6.1, in r²SCAN, HSE06 and PBEsol, all on that one structure, with a cutoff of 450 eV, real-space projectors, Gaussian smearing of 0.05 eV, the Γ point, and the Coulomb kernel cut off across the vacuum. The PAW files are F, Hf_sv_GW, O, Sn_d, C, N_GW and H. Each energy is the difference of two self-consistent total energies, with and without the hole (ΔSCF). The hole is spherical and has no spin, and the rest of the core is frozen. The runs have no spin. The electron leaves the slab. Our own classical correction turns the thin slab, with a hole in every cell, into a thick solid with one hole. It treats the hole as a charge in a layered dielectric (after Komsa and Pasquarello, Phys. Rev. Lett. 110, 095505, 2013), whose permittivity is the slab's own answer to a field in r²SCAN. With a hole the bands' fillings are held, with few or no empty bands, so VASP's warnings of too few bands and of their order are expected. The energy is minimised until a step gains under 3 meV, or for at most 16 steps (twice, if those still gain over 30), in PBEsol from the ground state's orbitals, and then in each other functional from the last one's. That aims at the state which grows out of the ground state, though where the hole pulls an empty level down, electrons can drift into it. Charges are Bader's, from critic2, and count the hole's own. They're only a rough guide to a shift, since a hole makes its atom's basin swell, and the border between two atoms of one element moves easily. So a species' gain of Bader electrons overstates what the hole draws from the slab, most of all where its atom is bonded to the surface. A bond here is a distance within about 0.4 Å of the sum of two covalent radii.", "scale": "The calculation gives only differences, so each functional is made to match one measured line of each element, which no shift depends on: Sn 3d5/2 at 484.9 eV from the Fermi level in white tin (as given by the X-Ray Data Booklet), with HSE06 made to match r²SCAN on SnMe4 gas instead; N 1s at 405.52 eV in NH3 gas (as given by Jana and Herbert, 2023); C 1s at 290.84 eV in CH4 gas (as given by Wang and Chong, 2025); Hf 4f7/2 at 14.2 eV from the Fermi level in hafnium (as given by the X-Ray Data Booklet), with HSE06 made to match r²SCAN on HfCl4 gas instead; O 1s at 539.9 eV in H2O gas (as given by Ozaki et al., 2016); F 1s at 694.31 eV in HF gas (as given by Beach, 1985). ", "known_errors": "Our lab check was on OH, water and small molecules on oxides, half of them on TiO₂. r²SCAN missed 14 measured shifts between two lines of one element in one sample by 0.30 eV on average, or 11% of their mean size (HSE06 by 0.31 eV and PBEsol by 0.29 eV), and by 1.1 at most, and had the right sign in 14 of the 14 of 0.2 eV or more. It missed 4 distances between lines of unlike elements by 0.34 eV on average, or 0.16% (HSE06 by 0.26 eV and PBEsol by 0.53 eV), and by 0.5 at most. That met our own marks. It had no case like this one, with such a species on this sort of substrate, so these values' errors may be larger. A transition metal's own line in a compound is less sure: r²SCAN missed 6 measured shifts of Ti, Cr, Fe and Co between gases by 0.45 eV on average, or 18% (HSE06 by 0.30 eV). The scale of Sn and Hf is set in a metallic crystal, and carries over to other materials less well. On such scales r²SCAN's binding energies of gases were off from measurements by -0.1 to +0.1 eV for Sn, -1.2 to -0.3 eV for Ti, -1.1 to -0.3 eV for Cr, +0.3 to +0.4 eV for Fe and +0.2 to +0.9 eV for Co (at most 0.3%), and no other element was tested. A distance between such a line and another element's has that error too, and shifts between like compounds should be surer. On the molecules by which we chose the PAW files, r²SCAN's shifts differed on average from those of all-electron PySCF, whose whole core relaxes, by 0.03 eV for Sn (1%; 5 molecules; 0.17 eV in the final-state part alone), 0.04 eV for N (1%; 8 molecules; 0.02 eV in the final-state part alone), 0.05 eV for C (1%; 10 molecules; 0.03 eV in the final-state part alone), 0.04 eV for Hf (2%; 3 molecules; 0.25 eV in the final-state part alone), 0.03 eV for O (2%; 8 molecules; 0.05 eV in the final-state part alone) and 0.03 eV for F (3%; 8 molecules; 0.01 eV in the final-state part alone). In tests on a few insulators and semiconductors, a line moved by 0.03 eV on average and 0.16 at most with the holes twice as far apart, at the same coverage (21 holes, in PBEsol); by 0.03 eV on average and 0.10 at most with a thicker slab (9 holes, in PBEsol); by 0.01 eV on average and 0.08 at most with a finer k-mesh (15 holes, in PBEsol); by 0.03 eV on average and 0.13 at most with a cutoff of 600 eV and exact projectors (9 holes, in r²SCAN). Between our thin slabs of one compound, the distance of the substrate's own lines from each other varies by up to about 0.4 eV (0.7 in SrTiO₃). No shift of a surface species from a free molecule was checked against measurements, and such a one also has the error of the face's vacuum level. The lines are for this coverage, and include the field of the species in the other cells. In three PBEsol tests outside metals, a quarter of the coverage moved a line by 0.14 to 0.37 eV, or 14 to 27% of the species' change to the vacuum level. A line also depends on its structure: bonds 0.02 Å shorter moved one molecule's Hf 4f by 0.22 eV.", "not_calculated": "The lines of 1 further sort of atom in or beside the species.", "substrate": {"about": "Its own lines are of a hole on one atom near the clean slab's middle, which is only 5 Å under its outermost atoms, moved by their initial-state shifts to the mean of that element's atoms there.", "binding_energy_eV": {"Hf 4f7/2": {"r²SCAN": 23.8, "HSE06": 23.9, "PBEsol": 23.3}, "O 1s": {"r²SCAN": 537.84, "HSE06": 537.95, "PBEsol": 537.83}}, "standard_deviation_of_those_atoms'_levels_in_r²SCAN_eV": {"Hf": 0.08, "O": 0.21}, "electronic_permittivity_in_the_slab's_middle_in_r²SCAN": 4.4, "change_of_the_vacuum_level_from_the_clean_face's_in_r²SCAN_eV": -2.66}, "lines": [{"line": "Sn 3d5/2", "atom": "Sn1", "which_is": "Sn in Sn(NMe2)4, bonded to 4 N", "atoms_like_it_with_itself": 1, "bond_lengths_ang": {"N": [2.01, 2.01, 2.14, 2.14]}, "height_over_the_clean_face's_outermost_heavy_atom_ang": 3.2, "binding_energy_eV": {"r²SCAN": 494.14, "HSE06": 494.33, "PBEsol": 493.86}, "shifts": [{"from": "free Sn(NMe2)4's Sn bonded to 4 N", "eV": {"r²SCAN": 2.66, "HSE06": 2.75, "PBEsol": 2.53}, "initial-state_part_in_r²SCAN_eV": 3.55, "final-state_part_in_r²SCAN_eV": -0.89}], "in_r²SCAN": {"bader_charge_without_and_with_the_hole_e": [2.04, 2.2], "species'_gain_of_bader_electrons_with_the_hole": 0.12, "correction_for_the_hole's_images_already_included_eV": 3.14}}, {"line": "N 1s", "atom": "N2", "which_is": "N in Sn(NMe2)4, bonded to 2 C and Sn, and to Hf of the surface", "atoms_like_it_with_itself": 2, "bond_lengths_ang": {"C": [1.49, 1.49], "Sn": [2.14], "surface Hf": [2.38]}, "height_over_the_clean_face's_outermost_heavy_atom_ang": 1.6, "binding_energy_eV": {"r²SCAN": 406.04, "HSE06": 406.23, "PBEsol": 406.1}, "shifts": [{"from": "free Sn(NMe2)4's N bonded to 2 C and Sn", "eV": {"r²SCAN": 2.66, "HSE06": 2.78, "PBEsol": 2.55}, "initial-state_part_in_r²SCAN_eV": 3.86, "final-state_part_in_r²SCAN_eV": -1.2}], "in_r²SCAN": {"bader_charge_without_and_with_the_hole_e": [-1.25, -1.19], "species'_gain_of_bader_electrons_with_the_hole": 0.14, "range_of_the_like_atoms'_initial-state_shifts_from_this_one_eV": [0.0, 0.06], "correction_for_the_hole's_images_already_included_eV": 3.03}}, {"line": "C 1s", "atom": "C3", "which_is": "C in Sn(NMe2)4, bonded to 3 H and N", "atoms_like_it_with_itself": 8, "bond_lengths_ang": {"H": [1.09, 1.09, 1.1], "N": [1.49]}, "height_over_the_clean_face's_outermost_heavy_atom_ang": 1.9, "binding_energy_eV": {"r²SCAN": 292.57, "HSE06": 292.68, "PBEsol": 292.45}, "shifts": [{"from": "free Sn(NMe2)4's C bonded to 3 H and N", "eV": {"r²SCAN": 1.61, "HSE06": 1.7, "PBEsol": 1.51}, "initial-state_part_in_r²SCAN_eV": 2.56, "final-state_part_in_r²SCAN_eV": -0.95}], "in_r²SCAN": {"bader_charge_without_and_with_the_hole_e": [0.28, -0.8], "species'_gain_of_bader_electrons_with_the_hole": 0.08, "range_of_the_like_atoms'_initial-state_shifts_from_this_one_eV": [-0.18, 0.45], "correction_for_the_hole's_images_already_included_eV": 3.02}}, {"line": "N 1s", "atom": "N4", "which_is": "N in Sn(NMe2)4, bonded to 2 C and Sn", "atoms_like_it_with_itself": 2, "bond_lengths_ang": {"C": [1.45, 1.46], "Sn": [2.01]}, "height_over_the_clean_face's_outermost_heavy_atom_ang": 3.9, "binding_energy_eV": {"r²SCAN": 405.63, "HSE06": 405.73, "PBEsol": 405.71}, "shifts": [{"from": "free Sn(NMe2)4's N bonded to 2 C and Sn", "eV": {"r²SCAN": 2.25, "HSE06": 2.29, "PBEsol": 2.17}, "initial-state_part_in_r²SCAN_eV": 3.05, "final-state_part_in_r²SCAN_eV": -0.8}], "in_r²SCAN": {"bader_charge_without_and_with_the_hole_e": [-1.28, -1.19], "species'_gain_of_bader_electrons_with_the_hole": 0.09, "range_of_the_like_atoms'_initial-state_shifts_from_this_one_eV": [0.0, 0.19], "correction_for_the_hole's_images_already_included_eV": 3.19}}, {"line": "Hf 4f7/2", "atom": "Hf5", "which_is": "surface Hf bonded to 4 F and O, and to 2 N of the species", "atoms_like_it_with_itself": 1, "bond_lengths_ang": {"F": [1.95, 2.07, 2.1, 2.15], "O": [2.1], "species N": [2.26, 2.38]}, "height_over_the_clean_face's_outermost_heavy_atom_ang": 0.3, "doubt": "Its energy was slow to settle, probably as electrons drifted into a level that the hole pulls down. So every functional's value may include some or all of that transfer, and a measured line may be split, or lie higher. ", "binding_energy_eV": {"r²SCAN": 24.61, "HSE06": 24.75, "PBEsol": 24.1}, "shifts": [{"from": "the substrate's own line", "eV": {"r²SCAN": 0.8, "HSE06": 0.86, "PBEsol": 0.8}, "initial-state_part_in_r²SCAN_eV": 0.56, "final-state_part_in_r²SCAN_eV": 0.24}], "in_r²SCAN": {"bader_charge_without_and_with_the_hole_e": [2.68, 2.78], "correction_for_the_hole's_images_already_included_eV": 2.92}}, {"line": "O 1s", "atom": "O6", "which_is": "surface O bonded to 3 Hf", "atoms_like_it_with_itself": 2, "bond_lengths_ang": {"Hf": [2.03, 2.05, 2.09]}, "height_over_the_clean_face's_outermost_heavy_atom_ang": -3.2, "binding_energy_eV": {"r²SCAN": 537.55, "HSE06": 537.68, "PBEsol": 537.54}, "shifts": [{"from": "the substrate's own line", "eV": {"r²SCAN": -0.28, "HSE06": -0.26, "PBEsol": -0.29}, "initial-state_part_in_r²SCAN_eV": -0.28, "final-state_part_in_r²SCAN_eV": 0.0}], "in_r²SCAN": {"bader_charge_without_and_with_the_hole_e": [-1.26, -0.76], "range_of_the_like_atoms'_initial-state_shifts_from_this_one_eV": [0.0, 0.11], "correction_for_the_hole's_images_already_included_eV": 2.53}}, {"line": "F 1s", "atom": "F7", "which_is": "surface F bonded to 2 Hf", "atoms_like_it_with_itself": 3, "bond_lengths_ang": {"Hf": [2.09, 2.16]}, "height_over_the_clean_face's_outermost_heavy_atom_ang": -2.6, "binding_energy_eV": {"r²SCAN": 692.49, "HSE06": 692.55, "PBEsol": 692.28}, "in_r²SCAN": {"bader_charge_without_and_with_the_hole_e": [-0.75, -0.01], "range_of_the_like_atoms'_initial-state_shifts_from_this_one_eV": [-0.08, 0.04], "correction_for_the_hole's_images_already_included_eV": 2.56}}, {"line": "F 1s", "atom": "F8", "which_is": "surface F bonded to 2 Hf", "atoms_like_it_with_itself": 1, "bond_lengths_ang": {"Hf": [2.04, 2.15]}, "height_over_the_clean_face's_outermost_heavy_atom_ang": -1.4, "binding_energy_eV": {"r²SCAN": 693.11, "HSE06": 693.18, "PBEsol": 692.9}, "in_r²SCAN": {"bader_charge_without_and_with_the_hole_e": [-0.72, 0.01], "correction_for_the_hole's_images_already_included_eV": 2.61}}, {"line": "Hf 4f7/2", "atom": "Hf9", "which_is": "surface Hf bonded to 4 O and 4 F", "atoms_like_it_with_itself": 3, "bond_lengths_ang": {"O": [2.05, 2.05, 2.12, 2.17], "F": [2.13, 2.16, 2.2, 2.23]}, "height_over_the_clean_face's_outermost_heavy_atom_ang": -2.4, "binding_energy_eV": {"r²SCAN": 24.61, "HSE06": 24.74, "PBEsol": 24.06}, "shifts": [{"from": "the substrate's own line", "eV": {"r²SCAN": 0.81, "HSE06": 0.85, "PBEsol": 0.77}, "initial-state_part_in_r²SCAN_eV": 0.66, "final-state_part_in_r²SCAN_eV": 0.15}], "in_r²SCAN": {"bader_charge_without_and_with_the_hole_e": [2.72, 2.89], "range_of_the_like_atoms'_initial-state_shifts_from_this_one_eV": [-0.15, 0.04], "correction_for_the_hole's_images_already_included_eV": 2.6}}], "agreement_of_the_functionals": {"shifts_whose_sign_they_agree_on": 7, "shifts_whose_sign_they_disagree_on": 0, "their_mean_span": "0.13 eV, or 8% of the shifts' mean size"}, "clean_face's_top_atoms'_binding_energies_in_r²SCAN_eV": ["F bonded to Hf, 0.0 Å deep: 690.96", "Hf bonded to 5 F and 3 O, 1.8 Å deep: 24.59", "O bonded to 3 Hf, 1.9 Å deep: 538.40", "F bonded to 2 Hf, 0.9 Å deep: 692.22", "F bonded to 3 Hf, 1.4 Å deep: 693.89", "Hf bonded to 5 F and 4 O, 2.1 Å deep: 25.17", "Hf bonded to 3 O and 4 F, 2.2 Å deep: 24.73", "Hf bonded to 3 F and 4 O, 2.7 Å deep: 24.60"], "structure": {"about": "In Å, with z along the outward normal. The atoms with lines are numbered, and the rest of the species and the slab's nearest atoms follow.", "cell_ang": [[11.87, 0.0, 0.0], [-4.945, 11.033, 0.0], [0.0, 0.0, 28.0]], "atoms": ["Sn1 0.00 0.00 0.00", "N2 1.11 0.88 -1.60", "C3 1.70 2.22 -1.29", "N4 0.78 -1.72 0.67", "Hf5 -0.87 0.97 -2.91", "O6 -1.49 2.96 -6.44", "F7 1.84 4.23 -5.79", "F8 -0.63 4.79 -4.59", "Hf9 -2.41 1.32 -5.61", "C -1.90 -1.82 -1.62", "N -1.66 -0.40 -1.28", "C -2.92 0.14 -0.69", "H -2.81 -1.89 -2.22", "H -2.05 -2.41 -0.70", "H -1.08 -2.25 -2.19", "H -2.78 1.16 -0.34", "H -3.25 -0.49 0.14", "H -3.70 0.13 -1.46", "C -0.67 2.51 1.59", "N -0.40 1.08 1.65", "C -1.24 0.41 2.64", "H -0.03 3.00 0.86", "H -0.47 2.94 2.57", "H -1.71 2.74 1.32", "H -2.31 0.58 2.47", "H -1.05 -0.67 2.64", "H -0.99 0.79 3.64", "C 2.25 -0.04 -1.85", "H 2.87 -0.14 -0.95", "H 1.90 -1.03 -2.15", "H 2.87 0.36 -2.64", "H 2.36 2.16 -0.41", "H 0.93 2.95 -1.11", "H 2.31 2.53 -2.14", "C 1.16 -2.82 -0.21", "C 1.60 -1.67 1.87", "H 0.59 -2.83 -1.13", "H 0.98 -3.77 0.30", "H 2.23 -2.79 -0.47", "H 1.36 -0.81 2.48", "H 2.68 -1.63 1.64", "H 1.43 -2.58 2.47", "F -1.12 2.25 -1.46", "Hf -2.32 4.74 -5.92", "Hf 0.71 6.05 -5.48", "O -0.49 1.02 -4.97", "F -2.54 0.11 -3.78", "Hf -1.52 2.78 -8.52", "Hf 3.73 4.90 -5.24", "F 0.09 -0.82 -3.47", "O -1.96 -0.65 -6.25", "F -2.11 2.47 -3.84", "F -4.47 0.68 -5.42", "O -2.86 1.20 -7.73", "F 2.30 1.67 -4.34", "F -3.77 3.08 -5.71", "F 2.07 5.78 -3.99", "F 1.67 10.49 -3.15", "F -0.05 -4.16 -3.20", "F 2.97 8.81 -4.33", "O -1.33 6.55 -6.19", "F 3.81 3.84 -3.65", "O -2.00 4.84 -8.05", "O 0.69 5.81 -7.44", "F -0.62 9.70 -3.90", "O 3.50 4.86 -7.73"]}, "run_times": ["the ground state of a slab in VASP, in PBEsol and then r²SCAN and then HSE06, with its answer to a field (169 atoms): 5,043 s on 16 vCPUs (Intel Xeon).", "a core hole of a slab in VASP, in PBEsol and then r²SCAN and then HSE06, 9 runs (169 atoms): 3,001 to 4,352 s each on 16 vCPUs (AMD EPYC, Intel Xeon)."]}